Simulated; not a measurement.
{"series": "H beside N on the Si site of Si in a stack of SiO₂ on Si(001) (model 3), by its depth at interface 1, Si(001) under SiO₂", "what_changes": "its depth, and with it the local bonds and strain, which differ from site to site", "about": "These values are gathered from the members' own records, and the series may have further members that aren't given here. A pair of members is compared in the methods that have both. The methods disagree on it if two put it in opposite orders, each by more than any stated margin, and it's otherwise too close to tell if one is within that margin. Signs are counted likewise. A percentage is null where the mean size is within the margin. Agreement between methods doesn't show that they're right.", "quantities": [{"quantity": "the binding energy against the free atoms or radicals, in eV, with the Fermi level at mid-gap in Si", "methods_and_checks": ["Plane-wave PAW DFT, with waves that fade out about a cutoff of 510 eV and end at 561, the one k-point (¼, ¼, ¼) and 0.01 eV of Gaussian smearing. The meta-GGA r²SCAN and the screened hybrid HSE06 each relaxed all the atoms, at a fixed lattice. The learned potential PET-MAD proposed the forms. Each defect is in its lowest held charge, and a group such as OH is whole unless a note says otherwise. A layer's band edges are calculated apart, in the same functional on a k-mesh, and lined up by the potential at its inner atoms. They are the bulk material's, and lack a thin layer's confinement, though a monolayer's are those of the lone sheet. A crystal's have r²SCAN's shift from spin–orbit coupling, which nothing else has, and a glass's lie in the tails of its bands. Against 10 measured activation energies of H₂'s reaction with dangling bonds and of the H's loss, with zero-point terms, HSE06 was 0.35 eV off on average (16% of their size). That missed our marks, but beat predicting no change between like cases. The others' mean misses were: HISS 0.36 eV (17%), r²SCAN 0.39 eV (18%). At the Si and Ge of a channel, its barriers counted from H₂ in the gas were on average 0.33 eV too low (21%), and its energies to free an H atom 0.48 eV too high (18%). Some of the measured barriers count from H₂ dissolved in the oxide, which could move that first error by 0.1 eV (6%) either way. Those are all in Si, SiGe, SiC or SiO₂, and no other material's, passivant's or step's energy was checked. r²SCAN's anharmonic X–H stretches were on average 2.6% from 12 measured ones, some of them on free surfaces. That failed our check, as it did no better between like cases than predicting no change. Against 10 measured levels of dangling bonds at Si and SiC under SiO₂, HSE06 was 0.58 eV off on average (28% of the gap). That failed our check, as it did no better between like cases than predicting no change. On Si its +1/0 levels were on average 0.31 eV too low (28%), and its 0/−1 levels 0.13 eV too high (12%). On SiC those of a C adatom over a second-layer C, which may not be the measured centre, were 2.01 eV too high (62%). Against 46 measured levels of main-group defects in bulk crystals, placed in the middle of such stacks' channels, HSE06 gave a value for 43, and was 0.13 eV off on average (7% of the gap). That missed our marks, but beat predicting no change between like cases. Against 24 measured levels of transition metals placed likewise, HSE06 was 0.18 eV off on average (13% of the gap). That passed our check. Against 9 measured levels in insulators, which are less surely assigned, HSE06 gave a value for 7, and was 0.54 eV off on average (8% of the insulator's calculated gap), mostly too low. That missed our marks, but beat predicting no change between like cases. Against 36 measured valence offsets at insulators, HSE06 was 0.73 eV off on average (36% of their size), mostly too low. That missed our marks, but beat predicting no change between like cases. HSE06's isotropic hyperfine couplings were a median of 22% from 9 measured ones. That missed our marks, but beat predicting no change between like cases. For SiO₂ on Si(001) (model 3), the HSE06 barrier for holes from Si into amorphous SiO₂, as a mean over its interfaces, is 0.69 eV (15%) under the median of 4 laboratories' measurements. For SiO₂ on Si(001) (model 3), the HSE06 barrier for electrons from the valence edge of Si into amorphous SiO₂, as a mean over its interfaces, is 0.55 eV (13%) under the median of 2 laboratories' measurements. On SiO₂ on Si(001) (model 3): The disorder of so small a cell leaves a built-in field of about 0.5 V/nm in the film, in HSE06, which shifts its levels with depth."], "members": [{"member": "at a depth of -0.8 Å (Si103, which was bonded to four Si)", "note": "In HSE06's charge +2, +1 and −2 the passivant isn't bonded to N209, as it is in the rest. A level between the two sorts moves the passivant, which may have a barrier. Bare: In HSE06 these atoms have left their sites in the clean stack, by up to 1.6 Å: in charge +1, 0 and −1, N209 and Si104. The energies and levels of such a charge include that rearrangement. Bare: In HSE06's charge +1, 0 and −1 the defect's rebonding has left Si89 short of a bond, about 6 Å away and 2.5 Å into the Si from interface 1, Si(001) under SiO₂. In charge 0 an unpaired electron is centred there. A carrier on such an atom counts as staying at the defect, but the place given and the model of the images don't follow it there. With the passivant: In HSE06's charge −2 the defect's rebonding has left Si87 short of a bond, about 5 Å away and 3.5 Å into the Si from interface 1, Si(001) under SiO₂. A carrier on such an atom counts as staying at the defect, but the place given and the model of the images don't follow it there. ", "HSE06": 3.18, "HISS": 3.19, "r²SCAN": 3.15}, {"member": "at a depth of 3.9 Å (Si85, which was bonded to four Si)", "HSE06": 3.26, "HISS": 3.33, "r²SCAN": 3.27}, {"member": "at a depth of 7.3 Å (Si64, which was bonded to four Si)", "note": "In HSE06's charge 0 the passivant isn't bonded to N209, as it is in the rest. A level between the two sorts moves the passivant, which may have a barrier.", "HSE06": 2.93, "HISS": 3.0, "r²SCAN": 2.95}], "agreement": {"margin": 0.05, "all methods": {"on_each_member's_sign": {"agree": 3, "disagree": 0}, "on_each_pair's_order": {"agree": 3, "disagree": 0}}, "HISS against HSE06": {"on_each_member's_sign": {"agree": 3, "disagree": 0}, "on_each_pair's_order": {"agree": 3, "disagree": 0}, "mean_difference": 0.05, "mean_absolute_difference_as_percent_of_the_mean_size": 1.6, "mean_absolute_difference_in_changes_between_members_as_percent_of_their_mean_size": 18.2}, "r²SCAN against HSE06": {"on_each_member's_sign": {"agree": 3, "disagree": 0}, "on_each_pair's_order": {"agree": 3, "disagree": 0}, "mean_difference": 0.0, "mean_absolute_difference_as_percent_of_the_mean_size": 0.6, "mean_absolute_difference_in_changes_between_members_as_percent_of_their_mean_size": 15.2}}}, {"quantity": "the energy that passivation takes up, in eV, with atoms exchanged with their elements and the Fermi level at mid-gap in Si", "methods_and_checks": ["Plane-wave PAW DFT, with waves that fade out about a cutoff of 510 eV and end at 561, the one k-point (¼, ¼, ¼) and 0.01 eV of Gaussian smearing. The meta-GGA r²SCAN and the screened hybrid HSE06 each relaxed all the atoms, at a fixed lattice. The learned potential PET-MAD proposed the forms. Each defect is in its lowest held charge, and a group such as OH is whole unless a note says otherwise. A layer's band edges are calculated apart, in the same functional on a k-mesh, and lined up by the potential at its inner atoms. They are the bulk material's, and lack a thin layer's confinement, though a monolayer's are those of the lone sheet. A crystal's have r²SCAN's shift from spin–orbit coupling, which nothing else has, and a glass's lie in the tails of its bands. Against 10 measured activation energies of H₂'s reaction with dangling bonds and of the H's loss, with zero-point terms, HSE06 was 0.35 eV off on average (16% of their size). That missed our marks, but beat predicting no change between like cases. The others' mean misses were: HISS 0.36 eV (17%), r²SCAN 0.39 eV (18%). At the Si and Ge of a channel, its barriers counted from H₂ in the gas were on average 0.33 eV too low (21%), and its energies to free an H atom 0.48 eV too high (18%). Some of the measured barriers count from H₂ dissolved in the oxide, which could move that first error by 0.1 eV (6%) either way. Those are all in Si, SiGe, SiC or SiO₂, and no other material's, passivant's or step's energy was checked. r²SCAN's anharmonic X–H stretches were on average 2.6% from 12 measured ones, some of them on free surfaces. That failed our check, as it did no better between like cases than predicting no change. Against 10 measured levels of dangling bonds at Si and SiC under SiO₂, HSE06 was 0.58 eV off on average (28% of the gap). That failed our check, as it did no better between like cases than predicting no change. On Si its +1/0 levels were on average 0.31 eV too low (28%), and its 0/−1 levels 0.13 eV too high (12%). On SiC those of a C adatom over a second-layer C, which may not be the measured centre, were 2.01 eV too high (62%). Against 46 measured levels of main-group defects in bulk crystals, placed in the middle of such stacks' channels, HSE06 gave a value for 43, and was 0.13 eV off on average (7% of the gap). That missed our marks, but beat predicting no change between like cases. Against 24 measured levels of transition metals placed likewise, HSE06 was 0.18 eV off on average (13% of the gap). That passed our check. Against 9 measured levels in insulators, which are less surely assigned, HSE06 gave a value for 7, and was 0.54 eV off on average (8% of the insulator's calculated gap), mostly too low. That missed our marks, but beat predicting no change between like cases. Against 36 measured valence offsets at insulators, HSE06 was 0.73 eV off on average (36% of their size), mostly too low. That missed our marks, but beat predicting no change between like cases. HSE06's isotropic hyperfine couplings were a median of 22% from 9 measured ones. That missed our marks, but beat predicting no change between like cases. For SiO₂ on Si(001) (model 3), the HSE06 barrier for holes from Si into amorphous SiO₂, as a mean over its interfaces, is 0.69 eV (15%) under the median of 4 laboratories' measurements. For SiO₂ on Si(001) (model 3), the HSE06 barrier for electrons from the valence edge of Si into amorphous SiO₂, as a mean over its interfaces, is 0.55 eV (13%) under the median of 2 laboratories' measurements. On SiO₂ on Si(001) (model 3): The disorder of so small a cell leaves a built-in field of about 0.5 V/nm in the film, in HSE06, which shifts its levels with depth."], "members": [{"member": "at a depth of -0.8 Å (Si103, which was bonded to four Si)", "note": "In HSE06's charge +2, +1 and −2 the passivant isn't bonded to N209, as it is in the rest. A level between the two sorts moves the passivant, which may have a barrier. Bare: In HSE06 these atoms have left their sites in the clean stack, by up to 1.6 Å: in charge +1, 0 and −1, N209 and Si104. The energies and levels of such a charge include that rearrangement. Bare: In HSE06's charge +1, 0 and −1 the defect's rebonding has left Si89 short of a bond, about 6 Å away and 2.5 Å into the Si from interface 1, Si(001) under SiO₂. In charge 0 an unpaired electron is centred there. A carrier on such an atom counts as staying at the defect, but the place given and the model of the images don't follow it there. With the passivant: In HSE06's charge −2 the defect's rebonding has left Si87 short of a bond, about 5 Å away and 3.5 Å into the Si from interface 1, Si(001) under SiO₂. A carrier on such an atom counts as staying at the defect, but the place given and the model of the images don't follow it there. ", "HSE06": -0.91, "HISS": -0.93, "r²SCAN": -0.81}, {"member": "at a depth of 3.9 Å (Si85, which was bonded to four Si)", "HSE06": -0.99, "HISS": -1.07, "r²SCAN": -0.93}, {"member": "at a depth of 7.3 Å (Si64, which was bonded to four Si)", "note": "In HSE06's charge 0 the passivant isn't bonded to N209, as it is in the rest. A level between the two sorts moves the passivant, which may have a barrier.", "HSE06": -0.67, "HISS": -0.74, "r²SCAN": -0.61}], "agreement": {"margin": 0.05, "all methods": {"on_each_member's_sign": {"agree": 3, "disagree": 0}, "on_each_pair's_order": {"agree": 3, "disagree": 0}}, "HISS against HSE06": {"on_each_member's_sign": {"agree": 3, "disagree": 0}, "on_each_pair's_order": {"agree": 3, "disagree": 0}, "mean_difference": -0.0567, "mean_absolute_difference_as_percent_of_the_mean_size": 6.6, "mean_absolute_difference_in_changes_between_members_as_percent_of_their_mean_size": 18.8}, "r²SCAN against HSE06": {"on_each_member's_sign": {"agree": 3, "disagree": 0}, "on_each_pair's_order": {"agree": 3, "disagree": 0}, "mean_difference": 0.0733, "mean_absolute_difference_as_percent_of_the_mean_size": 8.6, "mean_absolute_difference_in_changes_between_members_as_percent_of_their_mean_size": 12.5}}}, {"quantity": "the level +1/0 with the passivant, in eV over the valence edge of Si", "methods_and_checks": ["Plane-wave PAW DFT, with waves that fade out about a cutoff of 510 eV and end at 561, the one k-point (¼, ¼, ¼) and 0.01 eV of Gaussian smearing. The meta-GGA r²SCAN and the screened hybrid HSE06 each relaxed all the atoms, at a fixed lattice. The learned potential PET-MAD proposed the forms. Each defect is in its lowest held charge, and a group such as OH is whole unless a note says otherwise. A layer's band edges are calculated apart, in the same functional on a k-mesh, and lined up by the potential at its inner atoms. They are the bulk material's, and lack a thin layer's confinement, though a monolayer's are those of the lone sheet. A crystal's have r²SCAN's shift from spin–orbit coupling, which nothing else has, and a glass's lie in the tails of its bands. Against 10 measured activation energies of H₂'s reaction with dangling bonds and of the H's loss, with zero-point terms, HSE06 was 0.35 eV off on average (16% of their size). That missed our marks, but beat predicting no change between like cases. The others' mean misses were: HISS 0.36 eV (17%), r²SCAN 0.39 eV (18%). At the Si and Ge of a channel, its barriers counted from H₂ in the gas were on average 0.33 eV too low (21%), and its energies to free an H atom 0.48 eV too high (18%). Some of the measured barriers count from H₂ dissolved in the oxide, which could move that first error by 0.1 eV (6%) either way. Those are all in Si, SiGe, SiC or SiO₂, and no other material's, passivant's or step's energy was checked. r²SCAN's anharmonic X–H stretches were on average 2.6% from 12 measured ones, some of them on free surfaces. That failed our check, as it did no better between like cases than predicting no change. Against 10 measured levels of dangling bonds at Si and SiC under SiO₂, HSE06 was 0.58 eV off on average (28% of the gap). That failed our check, as it did no better between like cases than predicting no change. On Si its +1/0 levels were on average 0.31 eV too low (28%), and its 0/−1 levels 0.13 eV too high (12%). On SiC those of a C adatom over a second-layer C, which may not be the measured centre, were 2.01 eV too high (62%). Against 46 measured levels of main-group defects in bulk crystals, placed in the middle of such stacks' channels, HSE06 gave a value for 43, and was 0.13 eV off on average (7% of the gap). That missed our marks, but beat predicting no change between like cases. Against 24 measured levels of transition metals placed likewise, HSE06 was 0.18 eV off on average (13% of the gap). That passed our check. Against 9 measured levels in insulators, which are less surely assigned, HSE06 gave a value for 7, and was 0.54 eV off on average (8% of the insulator's calculated gap), mostly too low. That missed our marks, but beat predicting no change between like cases. Against 36 measured valence offsets at insulators, HSE06 was 0.73 eV off on average (36% of their size), mostly too low. That missed our marks, but beat predicting no change between like cases. HSE06's isotropic hyperfine couplings were a median of 22% from 9 measured ones. That missed our marks, but beat predicting no change between like cases. For SiO₂ on Si(001) (model 3), the HSE06 barrier for holes from Si into amorphous SiO₂, as a mean over its interfaces, is 0.69 eV (15%) under the median of 4 laboratories' measurements. For SiO₂ on Si(001) (model 3), the HSE06 barrier for electrons from the valence edge of Si into amorphous SiO₂, as a mean over its interfaces, is 0.55 eV (13%) under the median of 2 laboratories' measurements. On SiO₂ on Si(001) (model 3): The disorder of so small a cell leaves a built-in field of about 0.5 V/nm in the film, in HSE06, which shifts its levels with depth."], "members": [{"member": "at a depth of -0.8 Å (Si103, which was bonded to four Si)", "note": "In HSE06 these two charges are never the lowest together. In HSE06's charge +2, +1 and −2 the passivant isn't bonded to N209, as it is in the rest. A level between the two sorts moves the passivant, which may have a barrier. Bare: In HSE06 these atoms have left their sites in the clean stack, by up to 1.6 Å: in charge +1, 0 and −1, N209 and Si104. The energies and levels of such a charge include that rearrangement. Bare: In HSE06's charge +1, 0 and −1 the defect's rebonding has left Si89 short of a bond, about 6 Å away and 2.5 Å into the Si from interface 1, Si(001) under SiO₂. In charge 0 an unpaired electron is centred there. A carrier on such an atom counts as staying at the defect, but the place given and the model of the images don't follow it there. With the passivant: In HSE06's charge −2 the defect's rebonding has left Si87 short of a bond, about 5 Å away and 3.5 Å into the Si from interface 1, Si(001) under SiO₂. A carrier on such an atom counts as staying at the defect, but the place given and the model of the images don't follow it there. ", "HSE06": -1.69, "HISS": -1.61, "TASK": -1.79, "r²SCAN": -1.74}, {"member": "at a depth of 7.3 Å (Si64, which was bonded to four Si)", "note": "In HSE06's charge 0 the passivant isn't bonded to N209, as it is in the rest. A level between the two sorts moves the passivant, which may have a barrier.", "HSE06": -0.33, "HISS": -0.22, "TASK": -0.8, "r²SCAN": -0.56}], "agreement": {"margin": 0.05, "HISS against HSE06": {"on_each_member's_sign": {"agree": 2, "disagree": 0}, "on_each_pair's_order": {"agree": 1, "disagree": 0}, "mean_difference": 0.095, "mean_absolute_difference_as_percent_of_the_mean_size": 9.4, "mean_absolute_difference_in_changes_between_members_as_percent_of_their_mean_size": 2.2}, "TASK against HSE06": {"on_each_member's_sign": {"agree": 2, "disagree": 0}, "on_each_pair's_order": {"agree": 1, "disagree": 0}, "mean_difference": -0.285, "mean_absolute_difference_as_percent_of_the_mean_size": 28.2, "mean_absolute_difference_in_changes_between_members_as_percent_of_their_mean_size": 27.2}, "r²SCAN against HSE06": {"on_each_member's_sign": {"agree": 2, "disagree": 0}, "on_each_pair's_order": {"agree": 1, "disagree": 0}, "mean_difference": -0.14, "mean_absolute_difference_as_percent_of_the_mean_size": 13.9, "mean_absolute_difference_in_changes_between_members_as_percent_of_their_mean_size": 13.2}}}]}